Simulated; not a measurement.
{"material": "amorphous Fe₇₃B₁₄Si₁₃", "nominal_atomic_percent": {"B": 14.0, "Fe": 73.0, "Si": 13.0}, "how_its_cells_were_made": "The learned potential PET-OMat-S 1.0 cooled 4 melts of about 100 atoms (starting temperature 2500 to 2700 K) at 68 to 74 K/ps, with its pressure corrected to DFT's, to 45% of their starting temperature, and then to 300 K in a few ps. VASP, in r²SCAN at one k-point, with collinear spin from a ferromagnetic start, then relaxed each glass's atoms and volume at 0 K. So fast a quench leaves more disorder than a real glass has, and the composition may really crystallise or unmix.", "cell": "Number 4 of 4. One cell's values scatter about the glass's.", "atoms_in_the_cell": {"B": 14, "Fe": 73, "Si": 13}, "structure": {"method": "A learned potential's quench, relaxed in r²SCAN by VASP.", "cubic_cell_side_angstrom": 10.302, "positions_angstrom": {"B": [[5.93, 6.45, 2.55], [4.77, 5.91, 9.24], [9.48, 4.44, 2.52], [8.01, 3.29, 2.37], [9.58, 5.19, 7.57], [1.95, 5.75, 0.37], [2.29, 2.26, 6.67], [0.27, 7.87, 3.61], [7.15, 2.59, 8.69], [7.98, 8.98, 1.23], [5.4, 1.02, 6.03], [6.98, 8.38, 10.26], [8.89, 5.79, 9.23], [4.2, 4.8, 5.49]], "Fe": [[1.59, 2.58, 8.68], [1.58, 1.32, 1.12], [4.15, 2.83, 5.37], [0.12, 5.67, 3.92], [2.82, 8.59, 6.49], [5.47, 9.12, 5.79], [1.18, 9.42, 2.56], [6.61, 2.95, 4.03], [0.82, 9.81, 9.9], [1.31, 3.68, 2.72], [5.16, 9.38, 9.88], [5.57, 1.48, 9.63], [3.21, 4.59, 9.38], [5.42, 0.84, 3.85], [3.25, 4.78, 1.74], [2.6, 4.33, 6.82], [9.05, 7.91, 9.75], [6.74, 0.57, 7.63], [9.43, 3.75, 9.36], [8.78, 1.93, 7.73], [8.1, 1.32, 2.95], [5.0, 4.85, 3.55], [4.21, 6.81, 5.56], [4.37, 0.73, 1.62], [3.83, 9.17, 3.86], [9.94, 5.6, 0.91], [3.94, 6.94, 2.89], [5.44, 5.45, 0.95], [9.47, 0.11, 1.36], [7.86, 2.21, 0.29], [7.09, 9.35, 3.41], [2.07, 7.55, 4.47], [9.38, 9.83, 7.4], [6.77, 6.45, 9.28], [3.65, 2.75, 0.43], [6.68, 0.34, 1.27], [4.9, 5.01, 7.43], [3.9, 2.39, 7.96], [6.1, 2.76, 6.97], [2.67, 1.05, 3.38], [6.3, 7.19, 4.33], [7.85, 8.67, 5.81], [9.38, 9.73, 4.13], [8.09, 10.22, 9.62], [5.68, 3.88, 9.44], [0.14, 3.55, 6.73], [4.43, 10.21, 7.75], [0.83, 5.38, 8.86], [1.3, 10.0, 4.98], [0.96, 6.01, 6.37], [5.6, 8.38, 1.74], [2.76, 6.52, 8.08], [1.52, 2.7, 4.88], [6.98, 8.62, 8.16], [7.66, 6.92, 1.48], [3.04, 9.12, 1.21], [4.79, 7.65, 7.99], [10.22, 8.02, 5.67], [1.7, 0.35, 7.56], [8.87, 7.06, 7.59], [1.23, 7.56, 10.27], [7.57, 5.17, 3.13], [9.81, 2.74, 1.47], [6.28, 4.86, 5.51], [3.4, 0.63, 5.7], [2.86, 8.79, 8.97], [7.61, 4.61, 7.81], [1.63, 6.69, 2.23], [3.68, 7.0, 0.28], [7.52, 0.87, 5.38], [6.0, 2.97, 1.64], [9.39, 3.22, 4.08], [8.67, 5.67, 5.61]], "Si": [[9.96, 1.31, 5.74], [2.55, 5.18, 4.21], [1.33, 3.76, 0.37], [9.84, 8.0, 1.67], [7.7, 4.64, 0.5], [8.58, 7.35, 3.86], [4.02, 2.82, 2.95], [6.58, 6.78, 6.73], [0.31, 1.32, 3.22], [9.98, 1.48, 9.72], [0.78, 8.11, 7.97], [8.08, 3.28, 5.9], [3.16, 0.67, 9.68]]}}, "density": {"method": "The volume that VASP's r²SCAN gave after the learned potential's quench.", "known_error": "Against 31 measured amorphous metals it was 3% high on average, and its root-mean-square error in a change was 9%.", "g_per_cm3": 6.97}}